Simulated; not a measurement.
{"material": "β-AlGaO₃/β-Al₀.₅In₀.₂₅Ga₁.₂₅O₃ on β-Ga₂O₃(−201)", "family": "junctions of β-Ga₂O₃'s alloys", "design": {"substrate": "beta-Ga2O3", "face": "-201", "first": "beta-AlGaO3", "second": "beta-Al0.5In0.25Ga1.25O3"}, "junction": "β-AlGaO₃/β-Al₀.₅In₀.₂₅Ga₁.₂₅O₃ on β-Ga₂O₃(−201)", "structure": "β-gallia", "substrate": "β-Ga₂O₃", "face": "(−201)", "method": {"program": "dft", "version": "0.2.0 for most permittivities and relaxations of superlattices", "settings": "PAW at 520 eV. Each layer is relaxed in r²SCAN as a strained bulk crystal. Its band edges are those of a dielectric-dependent hybrid, which is PBE0 with its share of exact exchange set once to the inverse of the layer's electronic permittivity in r²SCAN. r²SCAN adds the shifts from a finer k-mesh and from spin–orbit coupling. The potentials at the atoms of an r²SCAN superlattice line up the two layers, whose middles are held while the interfaces relax, and the barriers are the mean of its two interfaces'."}, "check_against_measurements": {"summary": "The barrier for electrons was compared with 10 measured junctions of β-(Al,Ga)₂O₃ on β-Ga₂O₃ (Bhuiyan et al., 2020, 2021 and 2023; Wakabayashi et al., 2018), each a valence offset from photoemission plus measured gaps, with up to 52% Al, which was rounded to eighths. Its mean error was 0.07 eV in a value and 0.12 eV in a change between two junctions, but nine of the ten come from one laboratory and are uncertain by 0.15 to 0.2 eV, and four are on (100), which isn't offered here since its calculated value depends by up to 0.2 eV on where the alloy's cell is cut. The barrier for holes, on which the type of alignment rests, failed its check, and the face's effect, alloys with In or more Al, other substrates and the gaps are unchecked.", "properties": {"barrier for electrons": {"bar": "met", "least_change_taken_as_resolved": "0.2 eV"}}, "failed": {"barrier for holes": "an error in a change of 0.133 eV, against a bar of 0.06 and 0.125 for predicting no change"}}, "warnings": "An alloy is one small ordered cell, the interfaces are undoped, and the atoms don't vibrate. Whether a layer could be grown, or would relax its strain, separate or take another structure, is untested.", "definitions": "The barrier for electrons is the second layer's conduction edge less the first's, and that for holes is the first's valence edge less the second's. Of the four methods, the last is the result, and the only one that the check against measurements speaks of. The substrate only sets the lattice in the plane. Strain is positive under tension, against a lattice that in an alloy is interpolated linearly between calculated ones.", "barriers_from_the_first_layer_into_the_second_eV": {"r²SCAN": {"electrons": -0.455, "holes": -0.198}, "HSE06": {"electrons": -0.447, "holes": -0.222}, "dielectric-dependent hybrid": {"electrons": -0.522, "holes": -0.349}, "that hybrid with spin–orbit coupling": {"electrons": -0.522, "holes": -0.349}}, "calculated_alignment": "straddling (type I)", "layers": [{"material": "β-AlGaO₃", "is_an_ordered_model_of_an_alloy": true, "strains_along_the_cell_vectors_in_the_plane_percent": [1.9, 2.19], "principal_strains_in_the_plane_percent": [1.9, 2.19], "strain_along_the_growth_percent": -1.43, "mean_bonds_A": {"Al–O": 1.955, "Ga–O in tetrahedra": 1.854}, "electronic_permittivity_r2scan": 3.38, "share_of_exact_exchange": 0.296, "orbitals_of_the_edges_r2scan": {"valence": {"O 2p": 0.984, "Ga 3d": 0.009}, "conduction": {"O 2s": 0.307, "O 2p": 0.055, "Al 3s": 0.213, "Ga 4s": 0.422}}, "gap_eV": {"r²SCAN": 3.721, "HSE06": 4.841, "dielectric-dependent hybrid": 6.053, "that hybrid with spin–orbit coupling": 6.054}, "structure_before_relaxing_A": {"symbols": ["O", "O", "O", "O", "O", "O", "O", "O", "O", "O", "O", "O", "Al", "Al", "Al", "Al", "Ga", "Ga", "Ga", "Ga"], "cell": [[14.736743, 0.0, 0.0], [0.0, 3.039, 0.0], [3.330335, 0.0, 4.558076]], "positions": [[3.272139, 0.0, 0.989102], [10.640511, 1.5195, 0.989102], [13.037854, 0.0, 1.002777], [5.669483, 1.5195, 1.002777], [8.191964, 0.0, 1.20789], [15.560335, 1.5195, 1.20789], [9.875115, 0.0, 3.350186], [2.506743, 1.5195, 3.350186], [5.029224, 0.0, 3.555299], [12.397596, 1.5195, 3.555299], [14.794939, 0.0, 3.568973], [7.426567, 1.5195, 3.568973], [5.030475, 0.0, 0.027348], [12.398847, 1.5195, 0.027348], [13.036604, 0.0, 4.530727], [5.668232, 1.5195, 4.530727], [14.692616, 0.0, 1.754859], [7.324244, 1.5195, 1.754859], [3.374463, 0.0, 2.803217], [10.742835, 1.5195, 2.803217]]}, "structure_after_relaxing_A": {"symbols": ["O", "O", "O", "O", "O", "O", "O", "O", "O", "O", "O", "O", "Al", "Al", "Al", "Al", "Ga", "Ga", "Ga", "Ga"], "cell": [[14.736743, 0.0, 0.0], [0.0, 3.039, 0.0], [3.449676, 0.0, 4.547527]], "positions": [[3.325463, -0.0, 0.968839], [10.693835, 1.5195, 0.968839], [13.058429, -0.0, 0.946653], [5.690057, 1.5195, 0.946653], [8.270512, -0.0, 1.162664], [15.638884, 1.5195, 1.162664], [9.915907, -0.0, 3.384862], [2.547535, 1.5195, 3.384862], [5.12799, -0.0, 3.600874], [12.496362, 1.5195, 3.600874], [14.860956, -0.0, 3.578687], [7.492584, 1.5195, 3.578687], [5.008453, -0.0, 0.016292], [12.376825, 1.5195, 0.016292], [13.177966, -0.0, 4.531235], [5.809594, 1.5195, 4.531235], [14.737211, -0.0, 1.708095], [7.368839, 1.5195, 1.708095], [3.449208, -0.0, 2.839431], [10.81758, 1.5195, 2.839431]]}}, {"material": "β-Al₀.₅In₀.₂₅Ga₁.₂₅O₃", "is_an_ordered_model_of_an_alloy": true, "strains_along_the_cell_vectors_in_the_plane_percent": [-0.81, -0.49], "principal_strains_in_the_plane_percent": [-0.81, -0.49], "strain_along_the_growth_percent": 0.56, "mean_bonds_A": {"In–O": 2.13, "Al–O": 1.953, "Ga–O": 1.993, "Ga–O in tetrahedra": 1.844}, "electronic_permittivity_r2scan": 3.59, "share_of_exact_exchange": 0.278, "orbitals_of_the_edges_r2scan": {"valence": {"O 2p": 0.983, "Ga 3d": 0.01}, "conduction": {"O 2s": 0.295, "O 2p": 0.065, "In 5s": 0.135, "Al 3s": 0.076, "Ga 4s": 0.415, "Ga 4p": 0.009}}, "gap_eV": {"r²SCAN": 3.067, "HSE06": 4.171, "dielectric-dependent hybrid": 5.182, "that hybrid with spin–orbit coupling": 5.183}, "structure_before_relaxing_A": {"symbols": ["O", "O", "O", "O", "O", "O", "O", "O", "O", "O", "O", "O", "In", "Al", "Ga", "Al", "Ga", "Ga", "Ga", "Ga"], "cell": [[14.736743, 0.0, 0.0], [0.0, 3.039, 0.0], [3.447411, 0.0, 4.710045]], "positions": [[3.297545, 0.0, 1.02208], [10.665917, 1.5195, 1.02208], [13.063611, 0.0, 1.03621], [5.695239, 1.5195, 1.03621], [8.222989, 0.0, 1.248162], [15.59136, 1.5195, 1.248162], [9.961166, 0.0, 3.461883], [2.592794, 1.5195, 3.461883], [5.120543, 0.0, 3.673835], [12.488915, 1.5195, 3.673835], [14.88661, 0.0, 3.687966], [7.518238, 1.5195, 3.687966], [5.031177, 0.0, 0.02826], [12.399549, 1.5195, 0.02826], [13.152977, 0.0, 4.681785], [5.784605, 1.5195, 4.681785], [14.73769, 0.0, 1.813368], [7.369318, 1.5195, 1.813368], [3.446465, 0.0, 2.896678], [10.814836, 1.5195, 2.896678]]}, "structure_after_relaxing_A": {"symbols": ["O", "O", "O", "O", "O", "O", "O", "O", "O", "O", "O", "O", "In", "Al", "Ga", "Al", "Ga", "Ga", "Ga", "Ga"], "cell": [[14.736743, 0.0, 0.0], [0.0, 3.039, 0.0], [3.454112, 0.0, 4.717903]], "positions": [[3.11031, 0.0, 1.056234], [10.776393, 1.5195, 0.9615], [13.049876, -0.0, 0.972454], [5.741629, 1.5195, 1.210007], [8.310127, 0.0, 1.256267], [15.54212, 1.5195, 1.235841], [10.129218, -0.0, 3.386073], [2.533009, 1.5195, 3.507521], [5.002428, 0.0, 3.795764], [12.593011, 1.5195, 3.669541], [14.956164, -0.0, 3.687212], [7.335273, 1.5195, 3.676792], [5.019824, -0.0, 0.00072], [12.425003, 1.5195, -0.020959], [13.24002, -0.0, 4.690929], [5.64737, 1.5195, 4.727805], [14.694509, -0.0, 1.818486], [7.435745, 1.5195, 1.824459], [3.382413, 0.0, 2.915677], [10.984115, 1.5195, 2.80671]]}}], "superlattice": {"thicknesses_A": {"β-Al₀.₅In₀.₂₅Ga₁.₂₅O₃": 14.2, "β-AlGaO₃": 13.6}, "atoms_held": [1, 4, 7, 10, 13, 16, 19, 22, 25, 28, 31, 34, 37, 40, 43, 46, 49, 52, 55, 58, 61, 64, 67, 70, 73, 76, 79, 82, 85, 88, 91, 94, 97, 100, 103, 106, 109, 112, 115, 118], "structure_before_relaxing_A": {"symbols": ["O", "O", "O", "O", "O", "O", "O", "O", "O", "O", "O", "O", "O", "O", "O", "O", "O", "O", "O", "O", "O", "O", "O", "O", "O", "O", "O", "O", "O", "O", "O", "O", "O", "O", "O", "O", "In", "In", "In", "Al", "Al", "Al", "Ga", "Ga", "Ga", "Al", "Al", "Al", "Ga", "Ga", "Ga", "Ga", "Ga", "Ga", "Ga", "Ga", "Ga", "Ga", "Ga", "Ga", "O", "O", "O", "O", "O", "O", "O", "O", "O", "O", "O", "O", "O", "O", "O", "O", "O", "O", "O", "O", "O", "O", "O", "O", "O", "O", "O", "O", "O", "O", "O", "O", "O", "O", "O", "O", "Al", "Al", "Al", "Al", "Al", "Al", "Al", "Al", "Al", "Al", "Al", "Al", "Ga", "Ga", "Ga", "Ga", "Ga", "Ga", "Ga", "Ga", "Ga", "Ga", "Ga", "Ga"], "cell": [[14.736743, 0.0, 0.0], [0.0, 3.039, 0.0], [5.974621, 0.0, 27.79629]], "positions": [[3.11031, 0.0, 1.056234], [6.564422, 0.0, 5.774137], [10.018534, 0.0, 10.49204], [10.776393, 1.5195, 0.9615], [14.230505, 1.5195, 5.679403], [2.947874, 1.5195, 10.397306], [13.049876, 0.0, 0.972454], [1.767245, 0.0, 5.690357], [5.221357, 0.0, 10.40826], [5.741629, 1.5195, 1.210007], [9.195741, 1.5195, 5.92791], [12.649853, 1.5195, 10.645813], [8.310127, 0.0, 1.256267], [11.764239, 0.0, 5.97417], [15.218351, 0.0, 10.692073], [0.805377, 1.5195, 1.235841], [4.259489, 1.5195, 5.953744], [7.713601, 1.5195, 10.671647], [10.129218, 0.0, 3.386073], [13.58333, 0.0, 8.103976], [17.037442, 0.0, 12.821879], [2.533009, 1.5195, 3.507521], [5.987121, 1.5195, 8.225424], [9.441233, 1.5195, 12.943327], [5.002428, 0.0, 3.795764], [8.45654, 0.0, 8.513667], [11.910652, 0.0, 13.23157], [12.593011, 1.5195, 3.669541], [16.047123, 1.5195, 8.387444], [4.764492, 1.5195, 13.105347], [14.956164, 0.0, 3.687212], [3.673533, 0.0, 8.405115], [7.127645, 0.0, 13.123018], [7.335273, 1.5195, 3.676792], [10.789385, 1.5195, 8.394695], [14.243497, 1.5195, 13.112598], [5.019824, 0.0, 0.00072], [8.473936, 0.0, 4.718623], [11.928048, 0.0, 9.436526], [18.399624, 1.5195, 27.775331], [1.142372, 1.5195, 4.696944], [4.596484, 1.5195, 9.414847], [13.24002, 0.0, 4.690929], [16.694132, 0.0, 9.408832], [5.411501, 0.0, 14.126735], [5.64737, 1.5195, 4.727805], [9.101482, 1.5195, 9.445708], [12.555594, 1.5195, 14.163611], [14.694509, 0.0, 1.818486], [3.411878, 0.0, 6.536389], [6.86599, 0.0, 11.254292], [7.435745, 1.5195, 1.824459], [10.889857, 1.5195, 6.542362], [14.343969, 1.5195, 11.260265], [3.382413, 0.0, 2.915677], [6.836525, 0.0, 7.63358], [10.290637, 0.0, 12.351483], [10.984115, 1.5195, 2.80671], [14.438227, 1.5195, 7.524613], [3.155596, 1.5195, 12.242516], [13.687799, 0.0, 15.122548], [17.137475, 0.0, 19.670075], [5.850408, 0.0, 24.217602], [6.319428, 1.5195, 15.122548], [9.769104, 1.5195, 19.670075], [13.21878, 1.5195, 24.217602], [8.684022, 0.0, 15.100362], [12.133698, 0.0, 19.647889], [15.583374, 0.0, 24.195416], [16.052393, 1.5195, 15.100362], [4.765326, 1.5195, 19.647889], [8.215002, 1.5195, 24.195416], [3.896105, 0.0, 15.316373], [7.345781, 0.0, 19.8639], [10.795457, 0.0, 24.411427], [11.264477, 1.5195, 15.316373], [14.714153, 1.5195, 19.8639], [18.163829, 1.5195, 24.411427], [5.5415, 0.0, 17.538571], [8.991176, 0.0, 22.086098], [12.440852, 0.0, 26.633625], [12.909871, 1.5195, 17.538571], [16.359547, 1.5195, 22.086098], [19.809223, 1.5195, 26.633625], [15.490326, 0.0, 17.754583], [18.940002, 0.0, 22.30211], [7.652935, 0.0, 26.849637], [8.121955, 1.5195, 17.754583], [11.571631, 1.5195, 22.30211], [15.021307, 1.5195, 26.849637], [10.486549, 0.0, 17.732396], [13.936225, 0.0, 22.279923], [17.385901, 0.0, 26.82745], [17.85492, 1.5195, 17.732396], [6.567853, 1.5195, 22.279923], [10.017529, 1.5195, 26.82745], [15.370789, 0.0, 14.170001], [4.083722, 0.0, 18.717528], [7.533398, 0.0, 23.265055], [8.002418, 1.5195, 14.170001], [11.452094, 1.5195, 18.717528], [14.90177, 1.5195, 23.265055], [8.803559, 0.0, 18.684944], [12.253235, 0.0, 23.232471], [15.702911, 0.0, 27.779998], [16.17193, 1.5195, 18.684944], [19.621606, 1.5195, 23.232471], [8.334539, 1.5195, 27.779998], [10.362804, 0.0, 15.861804], [13.81248, 0.0, 20.409331], [17.262156, 0.0, 24.956858], [17.731175, 1.5195, 15.861804], [6.444108, 1.5195, 20.409331], [9.893784, 1.5195, 24.956858], [13.811544, 0.0, 16.99314], [17.26122, 0.0, 21.540667], [5.974153, 0.0, 26.088194], [6.443173, 1.5195, 16.99314], [9.892849, 1.5195, 21.540667], [13.342525, 1.5195, 26.088194]]}, "structure_after_relaxing_A": {"symbols": ["O", "O", "O", "O", "O", "O", "O", "O", "O", "O", "O", "O", "O", "O", "O", "O", "O", "O", "O", "O", "O", "O", "O", "O", "O", "O", "O", "O", "O", "O", "O", "O", "O", "O", "O", "O", "In", "In", "In", "Al", "Al", "Al", "Ga", "Ga", "Ga", "Al", "Al", "Al", "Ga", "Ga", "Ga", "Ga", "Ga", "Ga", "Ga", "Ga", "Ga", "Ga", "Ga", "Ga", "O", "O", "O", "O", "O", "O", "O", "O", "O", "O", "O", "O", "O", "O", "O", "O", "O", "O", "O", "O", "O", "O", "O", "O", "O", "O", "O", "O", "O", "O", "O", "O", "O", "O", "O", "O", "Al", "Al", "Al", "Al", "Al", "Al", "Al", "Al", "Al", "Al", "Al", "Al", "Ga", "Ga", "Ga", "Ga", "Ga", "Ga", "Ga", "Ga", "Ga", "Ga", "Ga", "Ga"], "cell": [[14.736743, 0.0, 0.0], [0.0, 3.039, 0.0], [5.974621, 0.0, 27.79629]], "positions": [[3.12213, 0.0, 1.094269], [6.564422, 0.0, 5.774137], [10.029257, 0.0, 10.493283], [10.752435, 1.5195, 0.986105], [14.230505, 1.5195, 5.679403], [2.928754, 1.5195, 10.445727], [13.045365, 0.0, 1.008735], [1.767245, 0.0, 5.690357], [5.231567, 0.0, 10.389299], [5.775067, 1.5195, 1.214662], [9.195741, 1.5195, 5.92791], [12.677282, 1.5195, 10.663978], [8.378953, 0.0, 1.258337], [11.764239, 0.0, 5.97417], [15.208451, 0.0, 10.660749], [0.802207, 1.5195, 1.251319], [4.259489, 1.5195, 5.953744], [7.722986, 1.5195, 10.676144], [10.144463, 0.0, 3.411283], [13.58333, 0.0, 8.103976], [16.807879, 0.0, 12.904706], [2.53435, 1.5195, 3.515956], [5.987121, 1.5195, 8.225424], [9.457526, 1.5195, 12.940183], [5.015319, 0.0, 3.804566], [8.45654, 0.0, 8.513667], [11.995157, 0.0, 13.170887], [12.608654, 1.5195, 3.669829], [16.047123, 1.5195, 8.387444], [4.64393, 1.5195, 13.082953], [14.963042, 0.0, 3.698083], [3.673533, 0.0, 8.405115], [7.078616, 0.0, 13.110791], [7.348583, 1.5195, 3.667106], [10.789385, 1.5195, 8.394695], [14.414416, 1.5195, 13.152449], [5.019549, 0.0, 0.020211], [8.473936, 0.0, 4.718623], [11.943087, 0.0, 9.452936], [18.384071, 1.5195, 27.830277], [1.142372, 1.5195, 4.696944], [4.595038, 1.5195, 9.438669], [13.24136, 0.0, 4.704888], [16.694132, 0.0, 9.408832], [5.339667, 0.0, 14.0888], [5.658163, 1.5195, 4.737432], [9.101482, 1.5195, 9.445708], [12.686464, 1.5195, 14.079682], [14.695103, 0.0, 1.844747], [3.411878, 0.0, 6.536389], [6.863634, 0.0, 11.237362], [7.479244, 1.5195, 1.811792], [10.889857, 1.5195, 6.542362], [14.379471, 1.5195, 11.289354], [3.393653, 0.0, 2.950379], [6.836525, 0.0, 7.63358], [10.321661, 0.0, 12.351649], [10.989575, 1.5195, 2.830551], [14.438227, 1.5195, 7.524613], [2.967364, 1.5195, 12.323826], [13.674964, 0.0, 15.082394], [17.137475, 0.0, 19.670075], [5.838347, 0.0, 24.215866], [6.352556, 1.5195, 15.105707], [9.769104, 1.5195, 19.670075], [13.234372, 1.5195, 24.176444], [8.692794, 0.0, 15.063502], [12.133698, 0.0, 19.647889], [15.571534, 0.0, 24.213801], [16.036293, 1.5195, 15.064475], [4.765326, 1.5195, 19.647889], [8.189763, 1.5195, 24.178868], [3.837656, 0.0, 15.317167], [7.345781, 0.0, 19.8639], [10.80286, 0.0, 24.442723], [11.267456, 1.5195, 15.306538], [14.714153, 1.5195, 19.8639], [18.152843, 1.5195, 24.40704], [5.53618, 0.0, 17.525489], [8.991176, 0.0, 22.086098], [12.681051, 0.0, 26.559832], [12.912644, 1.5195, 17.532334], [16.359547, 1.5195, 22.086098], [19.784807, 1.5195, 26.63363], [15.480816, 0.0, 17.741306], [18.940002, 0.0, 22.30211], [7.555568, 0.0, 26.918694], [8.115272, 1.5195, 17.75331], [11.571631, 1.5195, 22.30211], [15.142271, 1.5195, 26.884418], [10.483184, 0.0, 17.724033], [13.936225, 0.0, 22.279923], [17.436917, 0.0, 26.84303], [17.845458, 1.5195, 17.734478], [6.567853, 1.5195, 22.279923], [9.829837, 1.5195, 26.785321], [15.360659, 0.0, 14.134135], [4.083722, 0.0, 18.717528], [7.516277, 0.0, 23.249485], [8.021202, 1.5195, 14.11754], [11.452094, 1.5195, 18.717528], [14.901809, 1.5195, 23.237781], [8.802664, 0.0, 18.672441], [12.253235, 0.0, 23.232471], [15.784599, 0.0, 27.825327], [16.162862, 1.5195, 18.674563], [19.621606, 1.5195, 23.232471], [8.195422, 1.5195, 27.862819], [10.363116, 0.0, 15.839522], [13.81248, 0.0, 20.409331], [17.261854, 0.0, 24.975836], [17.690762, 1.5195, 15.864751], [6.444108, 1.5195, 20.409331], [9.858286, 1.5195, 24.924118], [13.800529, 0.0, 16.955285], [17.26122, 0.0, 21.540667], [5.934175, 0.0, 26.088165], [6.442155, 1.5195, 16.974628], [9.892849, 1.5195, 21.540667], [13.539863, 1.5195, 26.011062]]}}, "run_times": ["r²SCAN relaxation of a strained layer in the DFT code (20 atoms): 27 s on 16 vCPUs (AMD EPYC).", "r²SCAN bands and permittivity of a strained layer in the DFT code (20 atoms): 119 s on 16 vCPUs (AMD EPYC).", "r²SCAN, HSE06, dielectric-dependent hybrid and spin–orbit levels of a strained layer in the DFT code (20 atoms): 31 s on 16 vCPUs (AMD EPYC).", "r²SCAN relaxation of a strained layer in the DFT code (20 atoms): 26 s on 16 vCPUs (AMD EPYC).", "r²SCAN bands and permittivity of a strained layer in the DFT code (20 atoms): 62 s on 16 vCPUs (AMD EPYC).", "r²SCAN, HSE06, dielectric-dependent hybrid and spin–orbit levels of a strained layer in the DFT code (20 atoms): 37 s on 16 vCPUs (AMD EPYC).", "r²SCAN relaxation of the superlattice (120 atoms): 72 s on 16 vCPUs (AMD EPYC)."]}